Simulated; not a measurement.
{"property": "core-level binding energies and their shifts (XPS)", "surface": "Ru(0001), with a quarter layer of O in hcp hollows (2×2)", "species": "Sn(NMe2)4 (tetrakis(dimethylamido)tin), after a reaction on the surface. It is split into C6H18N3Sn (bonded to the surface's Ru) and C2H6N (bonded to the surface's Ru). Within the adsorbate 1 Sn–N bond opened.", "structure_from": "r²SCAN+rVV10 in our DFT code relaxed it, after a search with a learned potential. That search was for the whole adsorbate and met this product on the way, so other products may lie lower, and the barrier to it wasn't calculated. In that functional it lies at -3.82 eV from the clean slab and the free adsorbate.", "series": ["Core levels of the products of the adsorption of the compounds M(NMe2)4 on Ru(0001), with a quarter layer of O in hcp hollows (2×2), changing the central atom M", "Core levels of the products of the adsorption of Sn(NMe2)4 on metals with adsorbed O, changing the metal, with its usual cover of O", "Core levels of the products of the adsorption of Sn(NMe2)4 on the metals, nitrides and oxides that meet in selective deposition, changing the surface", "Core levels of the products of the adsorption of Sn(NMe2)4 on Ru(0001), changing how the surface is ended"], "slab": "The slab was cut from the bulk crystal, with 4 atomic layers. The lowest 2 are held at the bulk's places. Here its cell has 64 Ru, 4 O, Sn, 8 C, 4 N and 24 H in all, on 1.01 nm², which makes 0.99 of the added species per nm².", "definition": "A binding energy is the energy that takes one electron out of that atom's core shell, with the other electrons relaxed and the nuclei held, as in the main line of an X-ray photoelectron spectrum (XPS). It counts from the Fermi level. For a shift from a gas, the clean face's work function is added. A shift is this line less the other, so that a positive one is a higher binding energy. Its initial-state part is the change in the depth of the shell's Kohn–Sham level without a hole, and its final-state part is the rest, which is negative where the hole is better screened. Satellites, multiplets and vibrations are left out.", "method": "Plane-wave PAW DFT in VASP 6.6.1, in r²SCAN, RPBE and PBEsol, all on that one structure, with a cutoff of 450 eV, real-space projectors, Gaussian smearing of 0.15 eV, a shifted 3×3 mesh, and the Coulomb kernel cut off across the vacuum. The PAW files are Ru, O, Sn_d, C, N_GW and H. Each energy is the difference of two self-consistent total energies, with and without the hole (ΔSCF). The hole is spherical and has no spin, and the rest of the core is frozen. The runs have no spin. The electron goes to the Fermi level. Our own classical correction, for a charge and its mirror image with the calculated dipole, takes out the repulsion of the hole's periodic images. Charges are Bader's, from critic2, and count the hole's own. They're only a rough guide to a shift, since a hole makes its atom's basin swell, and the border between two atoms of one element moves easily. So a species' gain of Bader electrons overstates what the hole draws from the slab, most of all where its atom is bonded to the surface. A bond here is a distance within about 0.4 Å of the sum of two covalent radii.", "scale": "The calculation gives only differences, so each functional is made to match one measured line of each element, which no shift depends on: Sn 3d5/2 at 484.9 eV from the Fermi level in white tin (as given by the X-Ray Data Booklet); N 1s at 405.52 eV in NH3 gas (as given by Jana and Herbert, 2023); C 1s at 290.84 eV in CH4 gas (as given by Wang and Chong, 2025); Ru 3d5/2 at 280 eV from the Fermi level in ruthenium (as given by the X-Ray Data Booklet).", "known_errors": "Our lab check was on faces of metals, clean and with atoms or small molecules. r²SCAN missed 19 measured shifts of the substrate's own top atoms by 0.07 eV on average, or 20% of their mean size (RPBE by 0.06 eV and PBEsol by 0.06 eV), and by 0.1 at most, and had the right sign in 15 of the 15 of 0.2 eV or more. It missed 34 binding energies by 0.20 eV on average, or 0.05% (RPBE by 0.26 eV and PBEsol by 0.27 eV), and by 0.7 at most. In a change of those from one species or surface to another it missed by 0.29 eV, or 23% of the changes' mean size. That met our own marks. It had no case like this one, with such a species on this sort of substrate, so these values' errors may be larger. The scale of Sn is set in a metallic crystal, and carries over to other materials less well. On such scales r²SCAN's binding energies of gases were off from measurements by -0.1 to +0.1 eV for Sn, -1.2 to -0.3 eV for Ti, -1.1 to -0.3 eV for Cr, +0.3 to +0.4 eV for Fe and +0.2 to +0.9 eV for Co (at most 0.3%), and no other element was tested. A distance between such a line and another element's has that error too, and shifts between like compounds should be surer. On the molecules by which we chose the PAW files, r²SCAN's shifts differed on average from those of all-electron PySCF, whose whole core relaxes, by 0.03 eV for Sn (1%; 5 molecules; 0.17 eV in the final-state part alone), 0.04 eV for N (1%; 8 molecules; 0.02 eV in the final-state part alone), 0.05 eV for C (1%; 10 molecules; 0.03 eV in the final-state part alone) and 0.34 eV for Ru (5%; 3 molecules; 0.07 eV in the final-state part alone). In tests on Al, Cu or Ru, a line moved by 0.02 eV on average and 0.07 at most with the holes twice as far apart, at the same coverage (6 holes, in PBEsol); by 0.01 eV on average and 0.02 at most with a finer k-mesh (6 holes, in PBEsol); by 0.04 eV on average and 0.14 at most with a cutoff of 600 eV and exact projectors (6 holes, in r²SCAN). At the top of a tall species the holes' distance moved one by 0.11 eV. No thicker slab of a metal was tested. No shift of a surface species from a free molecule was checked against measurements, and such a one also has the error of the face's vacuum level. The lines are for this coverage, and include the field of the species in the other cells. In three PBEsol tests outside metals, a quarter of the coverage moved a line by 0.14 to 0.37 eV, or 14 to 27% of the species' change to the vacuum level. A line also depends on its structure: bonds 0.02 Å shorter moved one molecule's Hf 4f by 0.22 eV.", "substrate": {"about": "Its own lines are of a hole in a supercell of 96 atoms of the bulk crystal, at the slab's calculated lattice. The scales' crystals have lattices of their own, so even a pure metal's line can differ a little from the one that sets its scale.", "binding_energy_eV": {"Ru 3d5/2": {"r²SCAN": 279.99, "RPBE": 280.0, "PBEsol": 279.99}}, "clean_face's_work_function_eV": {"r²SCAN": 5.21, "RPBE": 5.02, "PBEsol": 5.3}, "work_function_with_the_species_in_r²SCAN_eV": 3.86}, "lines": [{"line": "Sn 3d5/2", "atom": "Sn1", "which_is": "Sn in C6H18N3Sn, bonded to 3 N, and to 2 Ru of the surface", "atoms_like_it_with_itself": 1, "bond_lengths_ang": {"N": [2.06, 2.12, 2.24], "surface Ru": [2.7, 2.89]}, "height_over_the_clean_face's_outermost_heavy_atom_ang": 1.3, "binding_energy_eV": {"r²SCAN": 485.55, "RPBE": 485.5, "PBEsol": 485.45}, "shifts": [{"from": "free Sn(NMe2)4's Sn bonded to 4 N", "eV": {"r²SCAN": -0.72, "RPBE": -0.81, "PBEsol": -0.58}, "initial-state_part_in_r²SCAN_eV": 1.67, "final-state_part_in_r²SCAN_eV": -2.39}], "in_r²SCAN": {"bader_charge_without_and_with_the_hole_e": [1.54, 1.6], "species'_gain_of_bader_electrons_with_the_hole": 0.89, "correction_for_the_hole's_images_already_included_eV": -0.01}}, {"line": "N 1s", "atom": "N2", "which_is": "N in C2H6N, bonded to 2 C, and to Ru of the surface", "atoms_like_it_with_itself": 1, "bond_lengths_ang": {"C": [1.45, 1.45], "surface Ru": [1.95]}, "height_over_the_clean_face's_outermost_heavy_atom_ang": 0.9, "binding_energy_eV": {"r²SCAN": 397.28, "RPBE": 397.37, "PBEsol": 397.58}, "shifts": [{"from": "free Sn(NMe2)4's N bonded to 2 C and Sn", "eV": {"r²SCAN": -0.88, "RPBE": -0.93, "PBEsol": -0.66}, "initial-state_part_in_r²SCAN_eV": 2.48, "final-state_part_in_r²SCAN_eV": -3.36}], "in_r²SCAN": {"bader_charge_without_and_with_the_hole_e": [-1.05, -1.12], "species'_gain_of_bader_electrons_with_the_hole": 0.82, "correction_for_the_hole's_images_already_included_eV": 0.0}}, {"line": "C 1s", "atom": "C3", "which_is": "C in C6H18N3Sn, bonded to 3 H and N", "atoms_like_it_with_itself": 5, "bond_lengths_ang": {"H": [1.09, 1.09, 1.1], "N": [1.47]}, "height_over_the_clean_face's_outermost_heavy_atom_ang": 1.8, "binding_energy_eV": {"r²SCAN": 284.89, "RPBE": 284.91, "PBEsol": 284.89}, "shifts": [{"from": "free Sn(NMe2)4's C bonded to 3 H and N", "eV": {"r²SCAN": -0.86, "RPBE": -0.95, "PBEsol": -0.75}, "initial-state_part_in_r²SCAN_eV": 1.24, "final-state_part_in_r²SCAN_eV": -2.1}], "in_r²SCAN": {"bader_charge_without_and_with_the_hole_e": [0.27, -0.81], "species'_gain_of_bader_electrons_with_the_hole": 0.57, "range_of_the_like_atoms'_initial-state_shifts_from_this_one_eV": [-0.08, 0.18], "correction_for_the_hole's_images_already_included_eV": -0.03}}, {"line": "C 1s", "atom": "C4", "which_is": "C in C6H18N3Sn, bonded to 3 H and N", "atoms_like_it_with_itself": 1, "bond_lengths_ang": {"H": [1.09, 1.1, 1.18], "N": [1.41]}, "height_over_the_clean_face's_outermost_heavy_atom_ang": 1.7, "binding_energy_eV": {"r²SCAN": 285.02, "RPBE": 285.0, "PBEsol": 284.99}, "shifts": [{"from": "free Sn(NMe2)4's C bonded to 3 H and N", "eV": {"r²SCAN": -0.73, "RPBE": -0.86, "PBEsol": -0.65}, "initial-state_part_in_r²SCAN_eV": 1.86, "final-state_part_in_r²SCAN_eV": -2.59}], "in_r²SCAN": {"bader_charge_without_and_with_the_hole_e": [0.42, -0.71], "species'_gain_of_bader_electrons_with_the_hole": 0.61, "correction_for_the_hole's_images_already_included_eV": -0.02}}, {"line": "N 1s", "atom": "N5", "which_is": "N in C6H18N3Sn, bonded to 2 C and Sn, and to Ru of the surface", "atoms_like_it_with_itself": 1, "bond_lengths_ang": {"C": [1.47, 1.47], "Sn": [2.24], "surface Ru": [2.26]}, "height_over_the_clean_face's_outermost_heavy_atom_ang": 1.1, "binding_energy_eV": {"r²SCAN": 398.01, "RPBE": 398.08, "PBEsol": 398.25}, "shifts": [{"from": "free Sn(NMe2)4's N bonded to 2 C and Sn", "eV": {"r²SCAN": -0.16, "RPBE": -0.22, "PBEsol": 0.01}, "initial-state_part_in_r²SCAN_eV": 2.3, "final-state_part_in_r²SCAN_eV": -2.46}], "in_r²SCAN": {"bader_charge_without_and_with_the_hole_e": [-1.16, -1.16], "species'_gain_of_bader_electrons_with_the_hole": 0.7, "correction_for_the_hole's_images_already_included_eV": -0.02}}, {"line": "N 1s", "atom": "N6", "which_is": "N in C6H18N3Sn, bonded to 2 C and Sn", "atoms_like_it_with_itself": 1, "bond_lengths_ang": {"C": [1.45, 1.45], "Sn": [2.06]}, "height_over_the_clean_face's_outermost_heavy_atom_ang": 3.1, "binding_energy_eV": {"r²SCAN": 397.59, "RPBE": 397.63, "PBEsol": 397.8}, "shifts": [{"from": "free Sn(NMe2)4's N bonded to 2 C and Sn", "eV": {"r²SCAN": -0.58, "RPBE": -0.67, "PBEsol": -0.45}, "initial-state_part_in_r²SCAN_eV": 1.28, "final-state_part_in_r²SCAN_eV": -1.86}], "in_r²SCAN": {"bader_charge_without_and_with_the_hole_e": [-1.29, -1.18], "species'_gain_of_bader_electrons_with_the_hole": 0.77, "correction_for_the_hole's_images_already_included_eV": -0.11}}, {"line": "N 1s", "atom": "N7", "which_is": "N in C6H18N3Sn, bonded to 2 C and Sn", "atoms_like_it_with_itself": 1, "bond_lengths_ang": {"C": [1.41, 1.45], "Sn": [2.12]}, "height_over_the_clean_face's_outermost_heavy_atom_ang": 2.2, "binding_energy_eV": {"r²SCAN": 397.55, "RPBE": 397.59, "PBEsol": 397.77}, "shifts": [{"from": "free Sn(NMe2)4's N bonded to 2 C and Sn", "eV": {"r²SCAN": -0.61, "RPBE": -0.71, "PBEsol": -0.47}, "initial-state_part_in_r²SCAN_eV": 1.68, "final-state_part_in_r²SCAN_eV": -2.29}], "in_r²SCAN": {"bader_charge_without_and_with_the_hole_e": [-1.26, -1.21], "species'_gain_of_bader_electrons_with_the_hole": 0.72, "correction_for_the_hole's_images_already_included_eV": -0.03}}, {"line": "C 1s", "atom": "C8", "which_is": "C in C2H6N, bonded to 3 H and N", "atoms_like_it_with_itself": 2, "bond_lengths_ang": {"H": [1.09, 1.09, 1.1], "N": [1.45]}, "height_over_the_clean_face's_outermost_heavy_atom_ang": 1.7, "binding_energy_eV": {"r²SCAN": 284.73, "RPBE": 284.76, "PBEsol": 284.76}, "shifts": [{"from": "free Sn(NMe2)4's C bonded to 3 H and N", "eV": {"r²SCAN": -1.03, "RPBE": -1.11, "PBEsol": -0.88}, "initial-state_part_in_r²SCAN_eV": 1.33, "final-state_part_in_r²SCAN_eV": -2.36}], "in_r²SCAN": {"bader_charge_without_and_with_the_hole_e": [0.33, -0.78], "species'_gain_of_bader_electrons_with_the_hole": 0.66, "range_of_the_like_atoms'_initial-state_shifts_from_this_one_eV": [0.0, 0.05], "correction_for_the_hole's_images_already_included_eV": -0.02}}, {"line": "Ru 3d5/2", "atom": "Ru9", "which_is": "surface Ru bonded to 9 Ru, and to N of the species", "atoms_like_it_with_itself": 2, "bond_lengths_ang": {"Ru": "2.62 to 2.73", "species N": [2.26]}, "height_over_the_clean_face's_outermost_heavy_atom_ang": -1.1, "binding_energy_eV": {"r²SCAN": 279.7, "RPBE": 279.72, "PBEsol": 279.75}, "shifts": [{"from": "the substrate's own line", "eV": {"r²SCAN": -0.3, "RPBE": -0.27, "PBEsol": -0.25}, "initial-state_part_in_r²SCAN_eV": -0.26, "final-state_part_in_r²SCAN_eV": -0.04}], "in_r²SCAN": {"bader_charge_without_and_with_the_hole_e": [0.15, -0.15], "range_of_the_like_atoms'_initial-state_shifts_from_this_one_eV": [0.0, 0.28], "correction_for_the_hole's_images_already_included_eV": 0.0}}, {"line": "Ru 3d5/2", "atom": "Ru10", "which_is": "surface Ru bonded to H and 9 Ru", "atoms_like_it_with_itself": 1, "bond_lengths_ang": {"H": [1.98], "Ru": "2.57 to 2.71"}, "height_over_the_clean_face's_outermost_heavy_atom_ang": -1.2, "binding_energy_eV": {"r²SCAN": 279.59, "RPBE": 279.61, "PBEsol": 279.63}, "shifts": [{"from": "the substrate's own line", "eV": {"r²SCAN": -0.41, "RPBE": -0.39, "PBEsol": -0.36}, "initial-state_part_in_r²SCAN_eV": -0.39, "final-state_part_in_r²SCAN_eV": -0.02}], "in_r²SCAN": {"bader_charge_without_and_with_the_hole_e": [0.01, -0.27], "correction_for_the_hole's_images_already_included_eV": 0.0}}, {"line": "Ru 3d5/2", "atom": "Ru11", "which_is": "surface Ru bonded to O and 9 Ru, and to Sn of the species", "atoms_like_it_with_itself": 2, "bond_lengths_ang": {"O": [2.04], "Ru": "2.60 to 2.84", "species Sn": [2.7]}, "height_over_the_clean_face's_outermost_heavy_atom_ang": -1.1, "binding_energy_eV": {"r²SCAN": 279.96, "RPBE": 279.95, "PBEsol": 279.95}, "shifts": [{"from": "the substrate's own line", "eV": {"r²SCAN": -0.04, "RPBE": -0.05, "PBEsol": -0.04}, "initial-state_part_in_r²SCAN_eV": 0.0, "final-state_part_in_r²SCAN_eV": -0.04}], "in_r²SCAN": {"bader_charge_without_and_with_the_hole_e": [0.11, -0.19], "correction_for_the_hole's_images_already_included_eV": 0.0}}], "agreement_of_the_functionals": {"shifts_whose_sign_they_agree_on": 9, "shifts_whose_sign_they_disagree_on": 0, "other_shifts_within_0.1_eV_of_zero_in_one_or_more": 2, "their_mean_span": "0.17 eV, or 30% of the shifts' mean size"}, "clean_face's_top_atoms'_binding_energies_in_r²SCAN_eV": ["Ru bonded to O and 9 Ru, 1.1 Å deep: 280.10", "Ru bonded to 9 Ru, 1.2 Å deep: 279.49", "Ru bonded to 12 Ru, 3.2 Å deep: 280.20"], "structure": {"about": "In Å, with z along the outward normal. The atoms with lines are numbered, and the rest of the species and the slab's nearest atoms follow.", "cell_ang": [[10.788, 0.0, 0.0], [-5.394, 9.343, 0.0], [0.0, 0.0, 23.0]], "atoms": ["Sn1 0.00 0.00 0.00", "N2 -3.62 -1.14 -0.40", "C3 2.06 -2.26 0.46", "C4 -0.77 2.96 0.37", "N5 2.02 -0.93 -0.19", "N6 -0.57 -0.91 1.75", "N7 0.03 1.92 0.89", "C8 -3.54 -2.36 0.38", "Ru9 2.04 -1.03 -2.44", "Ru10 -0.66 3.62 -2.54", "Ru11 -0.68 -0.99 -2.42", "C 1.19 2.38 1.62", "H -0.33 3.46 -0.60", "H -0.82 3.81 1.05", "H -1.78 2.63 0.11", "H 1.64 1.54 2.17", "H 0.89 3.13 2.36", "H 1.96 2.82 0.97", "C -0.66 -2.33 2.00", "C -0.96 -0.16 2.93", "H -0.61 -2.91 1.07", "H -1.60 -2.59 2.50", "H 0.15 -2.68 2.66", "H -0.29 -0.37 3.78", "H -0.94 0.91 2.73", "H -1.98 -0.43 3.25", "C 3.11 -0.18 0.46", "H 4.07 -0.65 0.23", "H 3.14 0.86 0.12", "H 2.98 -0.19 1.55", "H 3.02 -2.74 0.27", "H 1.27 -2.91 0.08", "H 1.93 -2.15 1.54", "C -4.01 -0.06 0.50", "H -3.12 0.30 1.05", "H -4.72 -0.43 1.25", "H -4.45 0.78 -0.01", "H -2.91 -3.11 -0.09", "H -4.55 -2.79 0.50", "H -3.15 -2.14 1.37", "Ru -3.39 -1.04 -2.34", "O -0.67 -2.70 -1.31", "O -3.36 2.12 -1.35", "O 2.07 2.12 -1.35", "O 4.72 -2.61 -1.36", "Ru -2.09 -3.44 -2.50", "Ru 5.99 1.27 -2.50", "Ru 0.70 4.42 -4.57", "Ru -0.67 2.04 -4.58", "Ru -2.04 4.42 -4.57", "Ru -1.96 1.27 -2.50", "Ru 0.66 -0.27 -4.54", "Ru 3.39 -0.26 -4.55", "Ru -2.00 -0.27 -4.57", "Ru 0.64 1.29 -2.51", "Ru 2.03 -2.61 -4.56", "Ru 4.72 -0.95 -2.48", "Ru 3.47 1.27 -2.50", "Ru 0.75 -3.44 -2.50", "Ru 0.75 5.91 -2.50", "Ru 2.04 3.73 -2.50", "Ru -3.37 3.74 -2.49", "Ru 3.30 -3.43 -2.49", "Ru -0.67 -2.59 -4.61"]}, "run_times": ["the ground state of a slab in VASP, in PBEsol and then RPBE and then r²SCAN (105 atoms): 2,345 s on 16 vCPUs (AMD EPYC).", "a core hole of a slab in VASP, in PBEsol and then RPBE and then r²SCAN, 11 runs (105 atoms): 1,474 to 2,454 s each on 16 vCPUs (AMD EPYC, Intel Xeon)."]}